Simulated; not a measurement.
{"formula": "LaCo2Ru", "space_group": "R-3m", "property": "magnetic ground state among collinear orders", "method": {"name": "r²SCAN", "program": "dft", "known_error": "On metals of V to Ni other than oxides and halides in our tests, it told rightly whether a magnet has a net moment or is an antiferromagnet in 82 of 96, made strong magnets' net moments 14% too large on average, and gave moments to 13 of 22 that have no magnetic order. Its competing phases and elements may have used any of our builds. Put on one zero, their energies agreed within 0.13 meV per atom in nine of ten, but about one magnetic run in fifty ended in another state."}, "notes": ["The moments are spins alone, and a site's is that within a sphere whose radius is about 0.4 of its atom's shortest bond.", "r²SCAN puts the magnetic metals Cr, Fe and Co too low in energy beside many of their compounds, so one that has been made can seem unstable, most of all where that element is among its competing phases.", "Plain r²SCAN's moments in the antiferromagnetic metals that we tested were about right where the measured ones are large, but 1 to 2 μB too high where those are about 2 μB or less. Plain r²SCAN also gives moments, small or large, to many metals that have no magnetic order."], "caution": "Some of these results are doubtful; see the notes after them.", "values": {"magnetic_order": "antiferromagnetic", "kind_of_order_is_decided_in_this_method": true, "net_moment_μB_per_formula_unit": 0.0, "site_moments_μB": {"Co": [1.57, -1.57], "Ru": [0.69, -0.69]}, "list_of_orders": [{"order": "the ground state's order (spins opposed in none of the Co–Ru pairs at 2.43 Å, none of the Co–Co pairs at 2.49 Å, all of the Co–Ru pairs at 4.72 Å and all of the Co–Co pairs at 5.03 Å)", "energy_meV_per_magnetic_atom": -20}, {"order": "parallel spins", "energy_meV_per_magnetic_atom": 0}, {"order": "spins opposed in all of the Co–Co pairs at 2.49 Å and none at 5.03 Å (no moment on Ru)", "energy_meV_per_magnetic_atom": 82}]}, "structure": {"cell": {"a": 4.18, "c": 15.049}, "sites": [["La", "3a", 0, 0, 0], ["Co", "6c", 0, 0, 0.1873], ["Ru", "3b", 0, 0, 0.5]], "relaxed_in": "r²SCAN", "starting_structure": "a calculated one from the Alexandria database"}, "ground_state": {"method": "r²SCAN", "program": "dft", "energy_above_hull_meV_per_atom": 103}, "notes_on_the_results": {"notes": ["By their coarse meshes of k-points, the list's energies can be several meV off.", "Spins are parallel out to 4.87 Å, and opposed in all of the Co–Co pairs at 5.01 Å and in all at 5.57 Å.", "This is the lowest state found from 12 collinear starts. The list's distances and energies, per Co, are from rougher runs with fewer k-points, on the structure relaxed from parallel spins. With the two compared states relaxed and with the full k-points, this state lies 20 meV per Co below parallel spins. The list leaves out further states, from +87 up."]}}